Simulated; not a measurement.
{"formula": "AgAu4", "space_group": "Immm", "property": "relaxed structure and formation energy", "method": {"name": "r²SCAN", "program": "dft", "known_error": "On alloys and other crystals with few anions or none in our tests, it missed measured formation enthalpies by 0.05 eV per atom and volumes by 1.5% on average. Its competing phases and elements may have used any of our builds. Put on one zero, their energies agreed within 0.13 meV per atom in nine of ten, but about one magnetic run in fifty ended in another state."}, "notes": ["A learned potential took the relaxation's first steps, and DFT finished it. No distortion of lower symmetry was looked for, except any that an order of spins or orbitals brings, so the crystal may be unstable against one.", "The values with spin–orbit coupling rest on a further run, with no atom moved. All the others leave it out.", "The hull is built from a list of measured and predicted phases of these elements, in the same method. Most of those were relaxed by a learned potential and then loosely by DFT, which in a few left the potential's cell as it was.", "In our tests the cohesive energies of 22 transition metals missed by 0.4 eV per atom on average, and a compound carries its elements' errors in proportion.", "The states at the Fermi level are averaged over about 0.1 eV.", "A label such as Au1 counts that element's sites, in the structure's order.", "The formation energy is relative to fcc Ag and fcc Au."], "values": {"formation_energy_eV_per_atom": -0.04, "energy_above_hull_meV_per_atom": 8, "cohesive_energy_eV_per_atom": 3.35, "band_gap_eV": 0.0, "states_at_fermi_level_per_eV_per_atom": 0.25, "unenhanced_sommerfeld_coefficient_mJ_per_K2_per_mol_of_atoms": 0.58, "density_g_per_cm3": 17.05, "volume_Å3_per_atom": 17.45, "magnetic_order": "none", "formation_energy_with_spin_orbit_eV_per_atom": -0.038, "band_gap_with_spin_orbit_eV": 0.0, "states_at_fermi_level_with_spin_orbit_per_eV_per_atom": 0.26, "dimensions_of_bonding": 3, "is_polar": false, "nearest_neighbours_Å": {"Au–Au": 2.88, "Ag–Ag": 2.9}, "neighbours": {"Ag": "2 Ag at 2.90 Å and 10 Au (2 at 2.90 and 8 at 2.91 Å) [cuboctahedron]", "Au1": "11 Au (2 at 2.90, 8 at 2.92 and 1 at 2.93 Å) and 1 Ag at 2.90 Å [cuboctahedron]", "Au2": "8 Au at 2.88 to 2.93 Å and 4 Ag at 2.91 Å [cuboctahedron]"}, "lowest_mixture_of_other_formulas": [{"formula": "AgAu3", "space_group": "Pm-3m", "share_of_atoms": 0.64, "formation_energy_eV_per_atom": -0.06, "structure_is_from": "the Materials Project"}, {"formula": "AgAu8", "space_group": "I4/mmm", "share_of_atoms": 0.36, "formation_energy_eV_per_atom": -0.028, "structure_is_from": "Alexandria"}], "energy_above_that_mixture_meV_per_atom": 8}, "structure": {"cell": {"a": 2.9, "b": 4.139, "c": 14.536}, "sites": [["Ag", "2a", 0, 0, 0], ["Au", "4i", 0, 0, 0.1997], ["Au", "4i", 0, 0, 0.401]], "relaxed_in": "r²SCAN", "before_relaxation": {"source": "a calculated one from the Alexandria database", "space_group": "Immm", "cell": {"a": 2.93, "b": 4.097, "c": 14.984}, "sites": [["Ag", "2a", 0, 0, 0], ["Au", "4i", 0, 0, 0.1999], ["Au", "4i", 0, 0, 0.401]]}}, "notes_on_the_results": {"notes": ["Another structure of this formula, one from Alexandria in space group I4/m, lies 4 meV per atom below the crystal, which counts as a tie, and has nearly the same volume.", "No lower state came from starting with parallel spins."]}, "run_times": {"relaxation_and_ground_state": ["The learned potential PET-MAD, first guess at the structure, which DFT may not use (5 atoms): 13 s on 4 vCPUs (AMD EPYC).", "r²SCAN single point, 5 runs (5 atoms): from 10 s (400 k-points, light settings) to 34 s (1,200 k-points) on 4 vCPUs (Intel Xeon), summing to 91 s.", "r²SCAN relaxation (5 atoms, 405 k-points, 5 steps): 31 s on 4 vCPUs (Intel Xeon).", "r²SCAN single point with band energies (5 atoms, 480 k-points, bands at 428 k-points): 31 s on 4 vCPUs (Intel Xeon).", "r²SCAN single point with density of states (5 atoms, 200 k-points, 1,600-point k-mesh for the density of states): 30 s on 4 vCPUs (Intel Xeon).", "r²SCAN+SOC single point with density of states (5 atoms, 200 k-points, 1,600-point k-mesh for the density of states): 22 s on 16 vCPUs (Intel Xeon).", "Together these used 19 vCPU-minutes."]}}